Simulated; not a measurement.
{"material": "amorphous Zr₀.₉Ba₀.₁O₁.₃₈N₀.₃₅ on GaN", "family": "amorphous insulators on GaN and silicon carbide", "design": {"channel": "GaN", "host": "Zr", "guest": "Ba", "share": 0.1, "nitrogen": 0.2}, "what": "one cell of amorphous Zr₀.₉Ba₀.₁O₁.₃₈N₀.₃₅", "formula": "Ba4Zr33N12O52", "method": "Quenched from the melt with the learned potential PET-MAD, which also gave the vibrations, and relaxed with its cell in r²SCAN (our DFT code). The gap with vibrations is from one snapshot, so its difference from the gap at rest is noisy. A gap is at Γ. It passes over one filled level for every 20 anions, and up to as many empty ones that are spread over fewer than ten atoms. The optical permittivity is from r²SCAN in VASP.", "check_against_measurements": {"summary": "Barriers for holes were compared with 18 photoemission values from three groups, mostly of simple oxides on GaN. A change of insulator within one group's values was 0.63 eV off, against 1.03 eV for predicting no change, but among the metal oxides alone it was hardly better than predicting no change. Barriers for electrons failed the same check (1.6 eV off, no better than no change), and oxynitrides, the interface's own dipole and the other properties are unchecked.", "properties": {"barrier for holes": {"bar": "missed, with an error in a change of 0.63 eV, where 0.5 was allowed and predicting no change gives 1.03", "least_change_taken_as_resolved": "0.65 eV"}}, "failed": {"barrier for electrons": "an error in a change of 1.63 eV, against a bar of 0.50 and 1.60 for predicting no change"}}, "known_limit": "Against 12 measured cases on GaN and SiC, ten of this method's conduction edges were within about 0.8 eV, as often high as low. MgO's was about 3 eV too low, and that of an oxide of Al and Ti 1.5 eV too high. So a change in the barrier for electrons between insulators was no better than predicting none.", "caveats": ["By our own rule, a cell is partly crystallised if its cations' strongest Bragg peak is over half a perfect crystal's. Glassy ones have 0.15 to 0.4 of it, and some lie between.", "The hybrid's gaps of these glasses can miss those of real films by about 2 eV either way. Silica's is 9.9 eV against a measured 8.9 (Afanas'ev and Stesmans, 2000), and MgO's barriers on GaN are 2.3 eV for holes and 0.1 for electrons, against a measured 1.2 and 2.8 (Supardan and colleagues, 2019)."], "quench_ps": 14.1, "partly_crystallised": true, "density_g_cm3": 5.43, "optical_permittivity_zz": 5.047, "gap_ev": {"r2scan": 3.074, "hse06": 3.894, "dielectric_dependent_pbe0": 4.231, "dielectric_dependent_pbe0_with_vibrations": 4.395}, "cations": {"Ba": {"anions_around": 6.5, "median_bond_angstrom": 2.715}, "Zr": {"anions_around": 6.212, "median_bond_angstrom": 2.14}}, "largest_force_left_ev_angstrom": 0.058, "structure_from_learned_potential": {"lattice_angstrom": [[11.159, 0.0, 0.0], [0.0, 11.159, 0.0], [0.0, 0.0, 11.159]], "sites_fractional": [["O", 0.0506, 0.9499, 0.5986], ["Zr", 0.8732, 0.9998, 0.5061], ["Zr", 0.5194, 0.3702, 0.4111], ["O", 0.7706, 0.5864, 0.7922], ["Zr", 0.3057, 0.8164, 0.851], ["O", 0.3072, 0.4888, 0.6577], ["O", 0.247, 0.8225, 0.2602], ["Zr", 0.1596, 0.05, 0.7102], ["O", 0.9874, 0.6731, 0.7914], ["O", 0.6207, 0.4032, 0.741], ["Zr", 0.0071, 0.3114, 0.536], ["O", 0.5306, 0.703, 0.1439], ["O", 0.3238, 0.6121, 0.1932], ["O", 0.8649, 0.097, 0.6813], ["Zr", 0.3864, 0.659, 0.6203], ["Zr", 0.8991, 0.8481, 0.241], ["O", 0.3273, 0.0026, 0.7892], ["O", 0.501, 0.9345, 0.2197], ["Zr", 0.7554, 0.4704, 0.6274], ["O", 0.6031, 0.6258, 0.6231], ["N", 0.6973, 0.3723, 0.4701], ["Zr", 0.7614, 0.0079, 0.7992], ["N", 0.0732, 0.1003, 0.8702], ["O", 0.4139, 0.5451, 0.4592], ["N", 0.4041, 0.3048, 0.5541], ["O", 0.0103, 0.7033, 0.2663], ["O", 0.5917, 0.0477, 0.758], ["O", 0.9172, 0.1799, 0.4263], ["O", 0.4472, 0.8789, 0.9746], ["O", 0.8889, 0.3562, 0.679], ["Zr", 0.5955, 0.634, 0.8089], ["Zr", 0.2569, 0.4287, 0.4911], ["Zr", 0.0733, 0.1639, 0.2931], ["N", 0.8541, 0.6037, 0.531], ["O", 0.0092, 0.7636, 0.0315], ["O", 0.4649, 0.779, 0.7432], ["O", 0.0971, 0.2211, 0.6726], ["Zr", 0.0409, 0.9425, 0.9628], ["O", 0.0045, 0.3525, 0.9318], ["Zr", 0.6192, 0.856, 0.0788], ["O", 0.6963, 0.1983, 0.203], ["O", 0.1746, 0.5269, 0.357], ["N", 0.4982, 0.1833, 0.3623], ["O", 0.9666, 0.9986, 0.1252], ["Zr", 0.2395, 0.441, 0.2058], ["Ba", 0.6153, 0.3114, 0.9783], ["N", 0.2355, 0.7146, 0.7065], ["Zr", 0.7361, 0.7418, 0.5193], ["Zr", 0.4468, 0.3757, 0.7244], ["Zr", 0.4738, 0.049, 0.8971], ["O", 0.7647, 0.8836, 0.6379], ["Zr", 0.6128, 0.0647, 0.2974], ["Zr", 0.4211, 0.5784, 0.0287], ["O", 0.4334, 0.2397, 0.842], ["Zr", 0.1871, 0.9, 0.4152], ["O", 0.1292, 0.8837, 0.8067], ["O", 0.1364, 0.2914, 0.1704], ["Zr", 0.4533, 0.6757, 0.3298], ["Zr", 0.0693, 0.7717, 0.6688], ["O", 0.2686, 0.6826, 0.9742], ["N", 0.1551, 0.2602, 0.4326], ["O", 0.3637, 0.4149, 0.0652], ["N", 0.4362, 0.5445, 0.8404], ["Zr", 0.3255, 0.1716, 0.4236], ["Zr", 0.8589, 0.6959, 0.9181], ["O", 0.0863, 0.4752, 0.5636], ["O", 0.7429, 0.9619, 0.1874], ["Ba", 0.233, 0.2414, 0.97], ["O", 0.5641, 0.5183, 0.2819], ["Zr", 0.8185, 0.1059, 0.0923], ["Zr", 0.6918, 0.5786, 0.1561], ["O", 0.9474, 0.4129, 0.3769], ["Ba", 0.1522, 0.5208, 0.8308], ["Zr", 0.3297, 0.9699, 0.1566], ["Zr", 0.9636, 0.4164, 0.0946], ["O", 0.3631, 0.7758, 0.4752], ["O", 0.7051, 0.0473, 0.4466], ["N", 0.8114, 0.1601, 0.9174], ["O", 0.8742, 0.8931, 0.8909], ["Zr", 0.9454, 0.2251, 0.8109], ["O", 0.2093, 0.9047, 0.0327], ["N", 0.8428, 0.844, 0.4081], ["Zr", 0.0078, 0.5926, 0.4218], ["N", 0.1039, 0.5274, 0.1028], ["N", 0.2396, 0.0666, 0.2847], ["O", 0.6386, 0.0209, 0.9892], ["O", 0.3443, 0.3563, 0.3297], ["Ba", 0.5065, 0.953, 0.5746], ["O", 0.6734, 0.7631, 0.9221], ["O", 0.7886, 0.4301, 0.1983], ["O", 0.0266, 0.9794, 0.3598], ["O", 0.855, 0.5529, 0.0282], ["Zr", 0.1528, 0.704, 0.1305], ["O", 0.7686, 0.7449, 0.1453], ["O", 0.6065, 0.5327, 0.0076], ["Zr", 0.8015, 0.3097, 0.3337], ["O", 0.3925, 0.1064, 0.052], ["O", 0.1017, 0.7436, 0.4885], ["O", 0.275, 0.0238, 0.5326], ["O", 0.9222, 0.2325, 0.1812], ["O", 0.5976, 0.7532, 0.4001]]}, "structure_after_r2scan": {"lattice_angstrom": [[11.321, -0.11, -0.013], [-0.11, 11.278, -0.093], [-0.013, -0.093, 10.922]], "sites_fractional": [["O", 0.0509, 0.9493, 0.5904], ["Zr", 0.8672, 0.9982, 0.5025], ["Zr", 0.5202, 0.365, 0.4174], ["O", 0.777, 0.5858, 0.7961], ["Zr", 0.3049, 0.8261, 0.8522], ["O", 0.3064, 0.4797, 0.6687], ["O", 0.2326, 0.8298, 0.2594], ["Zr", 0.1605, 0.0516, 0.7045], ["O", 0.9919, 0.6799, 0.8009], ["O", 0.6122, 0.4323, 0.7207], ["Zr", 0.01, 0.3099, 0.5363], ["O", 0.5307, 0.7023, 0.1404], ["O", 0.3281, 0.6137, 0.1991], ["O", 0.8656, 0.0942, 0.6751], ["Zr", 0.3897, 0.6529, 0.6328], ["Zr", 0.8978, 0.8479, 0.2279], ["O", 0.3291, 0.0128, 0.79], ["O", 0.5002, 0.9302, 0.229], ["Zr", 0.7662, 0.4719, 0.629], ["O", 0.6113, 0.6513, 0.6194], ["N", 0.6982, 0.3791, 0.4687], ["Zr", 0.7654, 0.9982, 0.7909], ["N", 0.0714, 0.1005, 0.8659], ["O", 0.4239, 0.5281, 0.4696], ["N", 0.4016, 0.2961, 0.5609], ["O", 0.0045, 0.7027, 0.2695], ["O", 0.5962, 0.0364, 0.7621], ["O", 0.9138, 0.1848, 0.423], ["O", 0.4442, 0.89, 0.9819], ["O", 0.8871, 0.3529, 0.6774], ["Zr", 0.6038, 0.6327, 0.8046], ["Zr", 0.2584, 0.4218, 0.498], ["Zr", 0.068, 0.1686, 0.2848], ["N", 0.8688, 0.6092, 0.5364], ["O", 0.0107, 0.7748, 0.0439], ["O", 0.4569, 0.7864, 0.7482], ["O", 0.096, 0.2206, 0.6722], ["Zr", 0.0405, 0.9471, 0.9606], ["O", 0.0032, 0.3526, 0.9306], ["Zr", 0.6156, 0.8574, 0.0768], ["O", 0.7027, 0.1932, 0.2151], ["O", 0.1846, 0.5293, 0.3669], ["N", 0.4956, 0.185, 0.3513], ["O", 0.9624, 0.0063, 0.1218], ["Zr", 0.2385, 0.444, 0.2076], ["Ba", 0.5497, 0.3085, 0.083], ["N", 0.2353, 0.7152, 0.7023], ["Zr", 0.7449, 0.7319, 0.5062], ["Zr", 0.4491, 0.3749, 0.7323], ["Zr", 0.4801, 0.0598, 0.8997], ["O", 0.7747, 0.8795, 0.6318], ["Zr", 0.6124, 0.0605, 0.3021], ["Zr", 0.421, 0.5854, 0.0242], ["O", 0.4484, 0.2427, 0.8562], ["Zr", 0.1629, 0.9144, 0.4094], ["O", 0.1317, 0.8886, 0.8009], ["O", 0.1367, 0.2943, 0.1667], ["Zr", 0.4678, 0.651, 0.3308], ["Zr", 0.0698, 0.7711, 0.6678], ["O", 0.2682, 0.6924, 0.9778], ["N", 0.1542, 0.2588, 0.4309], ["O", 0.3479, 0.4247, 0.0528], ["N", 0.4373, 0.561, 0.8322], ["Zr", 0.323, 0.172, 0.4141], ["Zr", 0.8576, 0.6994, 0.924], ["O", 0.0899, 0.47, 0.5693], ["O", 0.7414, 0.9602, 0.1899], ["Ba", 0.2316, 0.2319, 0.9696], ["O", 0.5449, 0.4818, 0.2583], ["Zr", 0.8128, 0.1058, 0.089], ["Zr", 0.6922, 0.5812, 0.1623], ["O", 0.9523, 0.4157, 0.3726], ["Ba", 0.1463, 0.5218, 0.8322], ["Zr", 0.332, 0.9691, 0.1556], ["Zr", 0.9589, 0.4185, 0.095], ["O", 0.4162, 0.7563, 0.4729], ["O", 0.6954, 0.0412, 0.4565], ["N", 0.8141, 0.1479, 0.9117], ["O", 0.8767, 0.8906, 0.8895], ["Zr", 0.9429, 0.222, 0.8104], ["O", 0.212, 0.9227, 0.0237], ["N", 0.8371, 0.8458, 0.3975], ["Zr", 0.0171, 0.5914, 0.4192], ["N", 0.1024, 0.5292, 0.1114], ["N", 0.2291, 0.0691, 0.2783], ["O", 0.6332, 0.0297, 0.0052], ["O", 0.3404, 0.3505, 0.3284], ["Ba", 0.4942, 0.9526, 0.58], ["O", 0.671, 0.7709, 0.9124], ["O", 0.7808, 0.429, 0.1959], ["O", 0.0125, 0.9866, 0.3533], ["O", 0.8598, 0.5572, 0.0347], ["Zr", 0.1509, 0.704, 0.1351], ["O", 0.7702, 0.7483, 0.1242], ["O", 0.6015, 0.5303, 0.01], ["Zr", 0.8034, 0.314, 0.3338], ["O", 0.3983, 0.1134, 0.0647], ["O", 0.1064, 0.7472, 0.4845], ["O", 0.2705, 0.022, 0.5256], ["O", 0.9196, 0.2388, 0.174], ["O", 0.6474, 0.674, 0.3485]]}, "run_times": ["r²SCAN and HSE06 on the channel's crystal in our DFT code (4 atoms): 11 s on 16 vCPUs (Intel Xeon).", "melt, quench and vibrations of the glass with PET-MAD, 6 runs (101 atoms): 837 to 1,061 s each on 4 vCPUs (Intel Xeon).", "r²SCAN relaxation of the glass in our DFT code, 6 runs (101 atoms): 214 to 710 s each on 16 vCPUs (Intel Xeon).", "levels of the glass in our DFT code, once with HSE06 and twice with dielectric-dependent PBE0, 6 runs (101 atoms): 365 to 1,141 s each on 16 vCPUs (Intel Xeon).", "melt and quench of the insulator on the channel with PET-MAD, 10 runs (285 atoms): 1,297 to 2,014 s each on 16 vCPUs (AMD EPYC).", "r²SCAN relaxation of the stack in our DFT code, 10 runs (375 atoms): 410 to 1,495 s each on 16 vCPUs (Intel Xeon)."]}